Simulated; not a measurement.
{"formula": "Ba5Si8O21", "space_group": "C2/c", "property": "barrier to an ion's migration", "of": {"ion": "Ba", "charge": 2, "mechanism": "vacancy", "path": "the easiest"}, "method": {"name": "HSE06 in a supercell, on paths from nudged elastic bands in the learned potential PET-MAD", "program": "The DFT code, with UPET 0.3.1 and ASE 3.30 for the paths", "known_error": "In our tests on 21 barriers of charged defects in insulators, nearly all of them vacancies, HSE06 missed the measured one by 0.16 eV on average and was too low in 17, where r²SCAN missed by 0.13 eV."}, "notes": ["The barrier is the least energy, above the lowest form of one isolated vacancy, at which the hops that were found join into an endless path. The energy to make the vacancy, its binding to other defects, and zero-point motion are left out.", "The supercell has 136 atoms and repeats every 9.4 Å, with the crystal's lattice held. The vacancy is made by removing Ba²⁺, against a uniform background charge, so no polaron goes with it. The lattice is r²SCAN's, and HSE06's own could give another barrier. The potential has no notion of charge, so its own energies may be those of another charge.", "The potential's own figures come from structures that the learned potential PET-MAD relaxed and DFT didn't. The potential was trained on r²SCAN, and has no notion of charge.", "HSE06 samples the supercell's whole zone with one special k-point.", "The limiting hop is that of DFT's path, and needn't be the one that sets the potential's own barrier.", "An element's sites are numbered in the order in which the structure lists them.", "The search follows a limited number of forms and hops, and can miss a lower path.", "Fixed settings of the search for hops, unless a run says otherwise: BFGS relaxes the defect's forms to 0.015 eV/Å or for 150 steps, whichever comes first. Each hop is first relaxed halfway along, in up to 5 of the roomiest ways past the atoms in between. Only hops that may bear on a barrier, and a few more, get a band, by one of those ways. Another way gets one only if its middle lies below that band's top, so a lower way can be missed. A band starts with 5 to 9 images between its ends, and has springs of 1 eV/Å² and the improved tangent. FIRE moves it to 0.3 eV/Å or for 25 steps, and then, with its top image climbing and looser limits for the others, to 0.04 eV/Å or for 80 steps. A band that passes a resting place is split there. A top image that hasn't settled is then moved on its own, by BFGS. A hop is given up if its ends relax to other places, if over 0.12 eV/Å is left on its top image, or if an atom jumps over 2.2 Å between images. In a larger cell BFGS relaxes each form and saddle to 0.01 eV/Å or for 110 steps, with a saddle kept from moving along its unstable mode, or along its band if none is found. It counts as lost there if its fastest atom's distance to one of its 4 nearest neighbours changes by over 0.3 Å. Any band still running 120 minutes into the search is stopped, and so is any relaxation at 180 minutes.", "Fixed settings of the denser bands in PET-MAD: up to 12 hops that still have no saddle, and may decide the easiest path or the barrier that was asked for, get such bands from two starts, and keep the lower. Those have 7 to 35 images between their ends, whatever number the run has set, and springs of 5 eV/Å². FIRE moves them whole for up to 250 steps, and only then do their top images climb, by BFGS. They are given up 220 minutes into the search, and in this potential the search's other two limits on time are 180 minutes longer than usual.", "Fixed settings of DFT's correction of a hop: it takes up to 10 quasi-Newton steps, which start from the potential's force constants and move no atom over 0.2 Å. They end once the next is predicted to change the energy by under 0.02 eV, or 0.06 after the last that is allowed, and that change is added. A saddle whose first forces reach 0.15 eV/Å (rms) is also tested by a step off it, if any step is left. HSE06 takes its own such steps after the semilocal functional's, from that one's geometry and force constants wherever it has settled the cell.", "The remaining notes are on the crystal's structure and ground state.", "The gap in r²SCAN is typically 20 to 30% too narrow, by our tests."], "caution": "Some of these results are doubtful; see the notes after them.", "values": {"barrier_eV": 1.38, "path_crosses_the_crystal": "along b", "hops_calculated_in_DFT": [{"between": "Ba1 and Ba2", "length_Å": 4.49, "saddle_above_the_lowest_form_eV": 1.23}, {"between": "Ba1 and Ba2", "length_Å": 4.57, "saddle_above_the_lowest_form_eV": 1.38}, {"between": "Ba2 and Ba3", "length_Å": 4.4, "saddle_above_the_lowest_form_eV": 1.39}, {"between": "Ba2 and Ba3", "length_Å": 4.38, "saddle_above_the_lowest_form_eV": 1.42}], "energy_above_the_lowest_form_eV": {"Ba1": 0.0, "the form that turned up along a path": 0.05, "Ba2": 0.13}, "neighbours_of_the_moving_ion": {"at_the_limiting_saddle": "5 O at 2.41 to 2.75 Å and 2 Si at 3.11 to 3.38 Å", "nearest_other_atom_there": "O at 3.65 Å", "nearest_O_there_had_they_not_moved": "1.77 to 2.96 Å", "nearest_O_when_it_is_on_its_lattice_site": "8 at 2.69 to 3.05 Å"}, "by_the_learned_potential_alone": {"barrier_without_size_correction_eV": 1.42, "energies_along_the_limiting_hop_without_size_correction_eV": [0.08, 0.25, 0.58, 1.22, 1.61, 1.59, 1.6, 1.27, 0.58, 0.14, 0.0], "limiting_hop_bows_by_Å": 1.1}}, "structure": {"cell": {"a": 32.902, "b": 4.706, "c": 13.919, "beta": 98.02}, "sites": [["Ba", "4a", 0, 0, 0], ["Ba", "8f", 0.1119, 0.4835, 0.4445], ["Ba", "8f", 0.2181, 0.02, 0.8836], ["Si", "8f", 0.0494, 0.0774, 0.777], ["Si", "8f", 0.0714, 0.4271, 0.1608], ["Si", "8f", 0.1651, 0.4393, 0.209], ["Si", "8f", 0.193, 0.0592, 0.6012], ["O", "4e", 0, 0.9452, 0.25], ["O", "8f", 0.0435, 0.5032, 0.0624], ["O", "8f", 0.0627, 0.4083, 0.7598], ["O", "8f", 0.0649, 0.0086, 0.3859], ["O", "8f", 0.0676, 0.0921, 0.1896], ["O", "8f", 0.1194, 0.4802, 0.1466], ["O", "8f", 0.1599, -0.0234, 0.0062], ["O", "8f", 0.1677, 0.5139, 0.3204], ["O", "8f", 0.18, 0.1109, 0.1971], ["O", "8f", 0.1957, 0.3882, 0.6458], ["O", "8f", 0.2388, -0.0089, 0.581]], "relaxed_in": "r²SCAN", "starting_structure": "a measured one from the Crystallography Open Database"}, "ground_state": {"method": "r²SCAN", "program": "dft", "energy_above_hull_meV_per_atom": 4, "magnetic_order": "none"}, "notes_on_the_results": {"notes": ["In PET-MAD the perfect supercell is slightly unstable: relaxed from small random shifts, its atoms end up to 0.37 Å from their sites, and its energy falls by 0.7 meV per atom, or 0.10 eV in all. The hops are those of the distorted supercell, with one of each kind standing for the rest, though sites that should be alike differ by 0.02 eV.", "As the potential relaxes it in this supercell, without DFT, the vacancy can rest in several forms. The lowest turned up only along one of the paths, and is at Ba2. Another, which is 0.08 eV higher, is at Ba1. Another, which is 0.11 eV higher, is at Ba2. Another, which is 0.22 eV higher, is at Ba3.", "The potential, which knows no charge, moves atoms of another element by over 0.7 Å, so DFT also started the charged vacancy without that move. The two starts ended differently for 2 of the 2 forms that were tested. At its last step, settled or not, the lowest such cell that started without the move lay 0.06 eV above the lowest form in HSE06.", "The potential's figures are counted from its own lowest form, which it puts 0.08 eV below the one that is lowest in HSE06.", "The barrier isn't corrected for the strain between the defect and its periodic copies, which is often worth 0.1 eV. The potential's correction, from a cell of 272 atoms (16.8 Å), wasn't applied, since not every form and saddle could be followed into that cell. With the larger cell's energies, the potential's own barrier would go from 1.42 to 1.49 eV. No elastic band was run there, and its forms and saddles were only relaxed again, so one of them may have turned into another.", "For comparison, r²SCAN by the DFT code puts the limiting saddle 1.44 eV above the same form of the vacancy, in the same supercell, where HSE06 has 1.38.", "On the vacancy as r²SCAN had relaxed it, HSE06 found forces of 0.08 eV/Å (rms), and took 1 step, which moved atoms by up to 0.04 Å. On the saddle as r²SCAN had relaxed it, HSE06 found forces of 0.08 eV/Å (rms), and took 1 step, which moved atoms by up to 0.04 Å.", "Of 11 candidate hops, the potential has a finished band for 9. With no correction for the cell's size, it has the limiting hop's top at 1.61 eV. The lowest hops that this calculation left to the potential are one from Ba3 to Ba3, of 4.20 Å, with its top at 1.47 eV; one from Ba3 to Ba3, of 4.41 Å, at 2.04 eV; one from Ba2 to Ba2, of 4.71 Å along b, at 2.04 eV. Those with no finished band include one from Ba3 to Ba3, of 4.71 Å along b, whose roughly relaxed middle lies at 2.82 eV.", "HSE06's barrier was sought only for the easiest path. In the semilocal functional, the easiest path takes 1.46 eV, and joining hops into one network in all three directions takes 2.57 eV, by a calculation that rests partly on structures which only the potential relaxed.", "In the supercell the potential has 1.38 eV for the saddle that limits its own easiest path, and on the same structures, with no atom moved, a second potential, PET-OMat, has 1.33 eV."]}, "run_times": {"this_property": ["HSE06 single point, 21 runs: from 26 s (68 atoms, 3 k-points) to 2.5 min (135 atoms, 1 k-point, charged cell) on 16 vCPUs (AMD EPYC), summing to 43 min.", "r²SCAN single point (68 atoms, 3 k-points): 14 s on 4 vCPUs (AMD EPYC).", "r²SCAN single point, 27 runs (135 atoms, 1 k-point, charged cell): 16 to 23 s each on 16 vCPUs (AMD EPYC), summing to 8.5 min.", "The learned potential PET-MAD, relaxations and nudged elastic bands for a vacancy's hops, then single points of the smaller cell in PET-OMat (135 atoms, at least 9 paths, minima and saddles relaxed again with 271 atoms): 54 min on 16 vCPUs (AMD EPYC).", "The learned potential PET-MAD, finite-difference Hessian to precondition DFT's steps, 9 runs (135 atoms): 3.6 to 4.4 min each on 4 vCPUs (AMD EPYC), summing to 36 min.", "Together these used 31 vCPU-hours."]}}